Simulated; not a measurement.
{"formula": "Ba8RhAg2Au", "space_group": "P2/m", "property": "electric field gradients and quadrupole couplings", "method": {"name": "r²SCAN", "program": "dft", "known_error": "These runs use's own PAW data, which differ from the ground state's."}, "notes": ["The gradients are for atoms at rest. Vzz is the tensor's principal value of largest size. A coupling is the size of eQVzz/h, for the isotope's tabulated quadrupole moment Q (Stone, IAEA, INDC(NDS)-0833, 2021). A site's number counts its element's sites in the structure's order.", "Spin–orbit coupling is left out, which can move the gradients at and beside Au. In our tests it moved some heavy elements' by next to nothing, and Bi's in Bi₂Se₃ by over half.", "At Ba1, Ba2, Ba3, Rh and Ag, a coarser mesh of k-points may change the gradient by up to a quarter, or by 0.04 × 10²¹ V/m² where it is small."], "caution": "Some of these results are doubtful; see the notes after them.", "values": {"sites": {"Ba1": {"Vzz_1e21_V_per_m2": -4.17, "asymmetry": 0.99, "isotope": "137Ba", "quadrupole_coupling_size_MHz": 23.8, "highest_NQR_line_MHz": 13.7}, "Ba2": {"Vzz_1e21_V_per_m2": 4.56, "asymmetry": 0.5, "isotope": "137Ba", "quadrupole_coupling_size_MHz": 26.0, "highest_NQR_line_MHz": 13.6}, "Ba3": {"Vzz_1e21_V_per_m2": 5.34, "asymmetry": 0.4, "isotope": "137Ba", "quadrupole_coupling_size_MHz": 30.5, "highest_NQR_line_MHz": 15.7}, "Rh": {"Vzz_1e21_V_per_m2": -1.55, "asymmetry": 0.35}, "Ag": {"Vzz_1e21_V_per_m2": 2.23, "asymmetry": 0.64}, "Au": {"Vzz_1e21_V_per_m2": 7.45, "asymmetry": 0.88, "Vzz_axis": "along b", "isotope": "197Au", "quadrupole_coupling_size_MHz": 98.5, "highest_NQR_line_MHz": 55.2}}}, "structure": {"cell": {"a": 7.704, "b": 9.608, "c": 7.83, "beta": 89.89}, "sites": [["Ba", "2m", 0.2602, 0, 0.704], ["Ba", "2n", 0.2795, 0.5, 0.6859], ["Ba", "4o", 0.2081, 0.2354, 0.1755], ["Rh", "1a", 0, 0, 0], ["Ag", "2l", 0.5, 0.2423, 0.5], ["Au", "1b", 0, 0.5, 0]], "relaxed_in": "r²SCAN", "starting_structure": "a calculated one from the Alexandria database"}, "ground_state": {"method": "r²SCAN", "program": "dft", "energy_above_hull_meV_per_atom": 26, "magnetic_order": "none"}, "notes_on_the_results": {"notes": ["By Löwdin's projections in the DFT code, Au's d orbitals hold 9.70 electrons, and dxy + dx²−y² − (dxz + dyz)/2 − dz² is 0.00, with z along the axis of Vzz. These counts move charge from anions to cations, so they compare only between sites with like neighbours, and to about 0.03 electron. A positive imbalance makes Vzz more positive, but uneven p orbitals, which aren't counted, often outweigh it.", "The gradient at Au is less sure than the known error says. Those of linear gold(I) were 11 to 38% too small, and those of square-planar gold(III) up to 1.9 mm/s off, most of all where the measured one is near zero.", "Where the asymmetry is near 1, Vzz's sign and axis say little."]}, "run_times": {"this_property": ["r²SCAN single point with electric field gradients (12 atoms, 336 k-points): 2.1 min on 4 vCPUs (Intel Xeon).", "r²SCAN single point with electric field gradients on a coarser k-mesh as a check (12 atoms, 150 k-points): 59 s on 4 vCPUs (Intel Xeon).", "r²SCAN single point (12 atoms, 150 k-points): 26 s on 16 vCPUs (AMD EPYC).", "Together these used 19 vCPU-minutes."]}}